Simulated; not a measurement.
{"formula": "ScFe2Ga2C", "space_group": "P4/mmm", "property": "altermagnetism and spin splitting", "method": {"name": "r²SCAN", "program": "dft", "known_error": "Its classing of a given order agreed with a second analysis for all 137 antiferromagnets in our tests, so it is as sure as the calculated order and structure."}, "notes": ["In the calculated order, spins are opposed in half of the Fe–Fe pairs at 2.72 Å and in all at 3.85 Å. The real crystal's pattern can be another.", "The remaining notes are on the crystal's structure and ground state.", "r²SCAN puts the magnetic metals Cr, Fe and Co too low in energy beside many of their compounds, so one that has been made can seem unstable, most of all where that element is among its competing phases.", "r²SCAN can give a metal moments that are too large, or that the real one lacks, and can choose the wrong order."], "caution": "The crystal's structure or ground state is in some doubt; see the notes after the results.", "structure": {"cell": {"a": 3.85, "c": 5.395}, "sites": [["Sc", "1a", 0, 0, 0], ["Fe", "2e", 0, 0.5, 0.5], ["Ga", "2h", 0.5, 0.5, 0.2169], ["C", "1b", 0, 0, 0.5]], "relaxed_in": "r²SCAN", "starting_structure": "a calculated one from the Alexandria database"}, "values": {"is_altermagnet": false, "largest_spin_moment_within_a_sphere_μB": 1.95, "best_other_order_less_best_altermagnet_meV_per_magnetic_atom": -39}, "ground_state": {"method": "r²SCAN", "program": "dft", "energy_above_hull_meV_per_atom": 140, "magnetic_order": "antiferromagnetic"}, "notes_on_the_results": {"notes": ["It isn't an altermagnet, since a translation takes one spin's atoms to the other's, which makes the two spins' bands the same at every k-point. Of the orders that were searched, the best altermagnet lies 39 meV per Fe higher. That compares the best order of each sort on the structure and k-points of the search's rougher runs, and so leaves out what each gains by relaxing.", "The remaining notes are on the crystal's structure and ground state.", "In its magnetic order, a distortion strains the crystal by up to 1.1%, which is averaged out in the structure that is given."]}}